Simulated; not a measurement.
{"material": "amorphous SiO₂/largely crystalline HfO₂ with an oxide layer of Ge", "family": "dipole layers between amorphous silica and largely crystalline hafnia", "design": {"dopant": "Ge", "codopant": null, "share": 50}, "added_cations_1e14_per_cm2": {"Ge": 7.26}, "method": "Learned potentials made this structure. NEP89 quenched the two films, and PET-MAD relaxed them, and then, with every mass set to 25 u, melted the middle of the stack at 5000 K, held it at 3200 K for 4.5 ps, cooled it to 1400 K in 9 ps and then to 100 K, and relaxed it. r²SCAN at 500 eV (PAW, Γ point, dipole correction) then relaxed it for up to 12 steps, towards 0.12 eV/Å. Atoms tagged 0 stayed where the potentials put them, and those tagged 2 moved as one body. The undoped stacks' and crystalline oxides' values were calculated beforehand in the DFT code, with the same PAW files. A threshold shift is the vacuum step of a blank, which is the same stack with a layer of HfO₂, less this stack's.", "check_against_measurements": "This method missed its check: for six elements, differences between mean shifts were 0.32 V off, where 0.25 was allowed and predicting no change gives 0.44. That supports a large change's direction, and not its size. The other quantities are unchecked. No measured shift was compared for Ge.", "limits": "There is no silicon channel, gate metal or fixed charge, and the layer was put at the interface by hand. The potentials have no explicit long-range electrostatics. PET-MAD's energies favour large dipoles more than r²SCAN's do, so it probably exaggerates differences between layers. The slab's free faces can set its gap. The melt's height is fixed by an assumed volume for each oxide, which the added thickness mostly repeats.", "note": "This is one small glass. Its step scatters from glass to glass by 0.6 to 1.2 V, depending on the layer, so only the mean of many is a prediction. A state's shares are as the DFT code divides it among the atoms, and another division would give other shares.", "zero_of_the_shifts": "The blank only adds HfO₂ to HfO₂, which should shift nothing, yet its vacuum step lies 0.26 ± 0.05 V from that of the stack with no layer, for an unknown cause. So the zero of these shifts is unsure by about that much, and those from the blank were mostly more negative than the measured ones.", "threshold_shift_of_all_cells_V": {"mean": 0.011, "standard_error": 0.078, "cells": 122, "mean_from_the_stack_with_no_layer": 0.277}, "r2SCAN": {"vacuum_step_hafnia_less_silica_eV": -1.078, "slab_gap_eV": 3.349, "highest_filled_state_shares": {"O": 0.95, "Si": 0.0, "Hf": 0.05, "Ge": 0.0}, "lowest_empty_state_shares": {"O": 0.58, "Si": 0.03, "Hf": 0.02, "Ge": 0.37}, "threshold_shift_V": -0.763, "largest_force_left_eV_per_angstrom": 0.27, "dopants": {"Ge": {"effective_coordination_number": 4.1, "oxygen_bond_angstrom": 1.767, "share_of_its_oxygens_on_Si": 0.42, "share_of_its_oxygens_on_Hf": 0.38}}, "Si_O_Si_bridges": 41, "oxygens_on_one_Si": 14, "O_O_bonds": 0}, "structure_from_the_learned_potentials": {"cell_angstrom": [10.5, 10.5, 29.0], "elements": "O Si O Si O O Si Si O Si O Si O O O O Si O O O O Si Si O O O Si O O O O O Si O O O O Si O O O O Si O O Si Si Si O O O Si O O Si O O O O O O Si Si O O O O O Si Si Si Si O Hf O O Hf O O O Hf Hf O O O Hf O Hf O Hf O O Hf O O O O Hf O O O O O Hf Hf O O Hf Hf O O Hf Hf O Hf O O Hf O O O O O O O O Hf O Hf O Hf O O O O O O Hf O O O Hf Hf Hf O O O O O Ge Ge Ge O Ge O O O O Ge O O O O Ge O Ge O Ge", "tags": "001110000111110001010111100110010101011101101011111100110110000000000011112222222112121111212222121111112121222222222121111222211122121211112111111111111111111111111111", "positions_angstrom": [[10.264, 2.8, 5.312], [2.263, 7.018, 6.856], [2.309, 1.386, 12.343], [8.675, 0.357, 11.166], [2.276, 7.858, 13.161], [3.798, 2.827, 8.101], [10.419, 5.594, 7.351], [8.931, 3.667, 5.82], [3.517, 6.931, 5.853], [6.67, 0.22, 15.221], [4.488, 0.665, 9.985], [3.532, 3.742, 9.411], [7.706, 4.295, 11.473], [3.857, 6.135, 14.57], [2.628, 7.058, 8.436], [5.298, 7.05, 7.677], [6.586, 6.3, 8.269], [10.37, 7.49, 12.254], [7.691, 7.498, 8.334], [9.046, 6.234, 10.242], [1.378, 5.684, 6.673], [8.88, 7.998, 12.704], [4.218, 4.562, 14.941], [9.089, 2.764, 9.85], [3.873, 3.046, 10.835], [4.754, 1.205, 6.16], [3.985, 2.627, 6.496], [7.401, 0.421, 10.11], [10.164, 0.496, 10.473], [5.816, 10.239, 8.13], [1.142, 0.468, 5.942], [5.69, 4.128, 14.373], [9.658, 3.0, 8.382], [3.246, 8.637, 15.421], [2.437, 2.69, 5.948], [10.348, 5.412, 14.867], [10.167, 6.987, 8.128], [7.671, 5.833, 10.999], [4.188, 5.251, 9.518], [8.67, 9.493, 12.069], [7.506, 3.908, 5.034], [1.442, 9.06, 10.844], [5.91, 10.356, 9.757], [3.308, 9.922, 7.252], [10.217, 3.88, 12.132], [5.055, 7.336, 6.09], [0.377, 9.715, 9.796], [9.061, 7.404, 9.148], [6.532, 5.907, 9.854], [8.528, 1.717, 12.052], [9.532, 8.818, 9.671], [2.679, 5.928, 9.596], [1.452, 8.335, 6.348], [1.031, 9.946, 8.348], [1.402, 7.737, 11.809], [4.806, 0.714, 12.683], [5.306, 8.948, 5.866], [2.09, 6.541, 10.958], [7.683, 6.97, 12.184], [5.923, 6.235, 5.224], [10.247, 4.506, 8.534], [1.723, 9.815, 6.927], [6.281, 4.722, 5.795], [6.855, 5.044, 7.285], [4.933, 3.802, 5.867], [8.547, 2.899, 7.203], [9.44, 5.187, 6.13], [0.447, 2.175, 7.797], [0.943, 2.064, 6.227], [4.836, 10.209, 6.824], [3.564, 7.669, 14.119], [8.9, 3.185, 11.421], [7.352, 9.696, 16.231], [0.569, 9.096, 18.199], [0.595, 6.351, 23.903], [0.59, 8.792, 23.964], [9.344, 2.404, 23.541], [2.341, 6.4, 21.944], [4.09, 6.35, 23.901], [2.342, 1.152, 21.96], [2.341, 7.646, 23.533], [7.553, 4.169, 18.368], [8.432, 7.404, 17.557], [9.341, 9.125, 22.151], [0.575, 2.566, 14.313], [5.844, 2.404, 23.542], [4.011, 10.388, 20.195], [5.746, 1.287, 19.825], [4.064, 7.757, 20.281], [2.27, 6.611, 19.861], [5.838, 6.404, 21.943], [5.782, 5.355, 18.348], [0.594, 4.987, 22.426], [2.342, 3.87, 22.144], [7.593, 8.793, 23.966], [0.592, 3.549, 23.96], [7.597, 0.415, 20.379], [9.342, 7.648, 23.534], [3.174, 3.651, 14.018], [0.338, 7.675, 19.616], [7.176, 1.739, 15.453], [7.581, 5.218, 20.242], [5.044, 0.38, 15.371], [9.139, 6.628, 19.779], [4.092, 10.239, 22.442], [9.212, 9.947, 18.546], [9.345, 6.4, 21.947], [0.522, 4.028, 18.706], [7.593, 10.24, 22.444], [5.844, 3.875, 22.147], [7.593, 1.107, 23.919], [2.342, 2.402, 23.542], [0.592, 10.239, 22.443], [9.346, 3.87, 22.142], [7.595, 4.987, 22.423], [0.595, 1.105, 23.919], [4.09, 8.791, 23.962], [9.466, 1.052, 19.829], [4.093, 1.105, 23.918], [3.473, 10.347, 17.701], [4.066, 5.25, 20.262], [2.613, 2.523, 18.023], [0.739, 10.396, 20.277], [5.843, 9.129, 22.154], [7.596, 3.549, 23.957], [5.843, 1.156, 21.96], [5.841, 7.647, 23.533], [4.084, 4.206, 16.485], [7.36, 9.123, 18.136], [5.959, 0.045, 18.397], [4.092, 4.986, 22.425], [2.341, 9.125, 22.151], [6.02, 2.861, 18.61], [9.343, 1.151, 21.961], [7.507, 7.846, 19.929], [7.59, 6.352, 23.897], [0.982, 0.591, 17.832], [2.324, 1.289, 19.756], [0.544, 5.299, 20.369], [2.248, 5.141, 18.46], [4.091, 3.548, 23.958], [9.479, 6.962, 15.881], [4.162, 4.02, 18.526], [5.774, 6.668, 19.844], [5.793, 9.17, 10.924], [0.377, 8.153, 16.499], [2.419, 1.128, 15.413], [0.349, 3.191, 16.826], [2.466, 8.256, 18.55], [5.62, 9.635, 12.623], [3.852, 1.422, 11.421], [2.202, 2.248, 13.842], [4.859, 8.256, 13.349], [7.138, 3.444, 15.08], [9.459, 5.232, 18.307], [7.655, 4.415, 16.411], [8.84, 2.693, 18.918], [8.403, 3.592, 13.923], [3.622, 10.222, 15.995], [0.706, 2.473, 19.977], [8.828, 7.918, 14.315], [2.033, 4.412, 9.397], [5.444, 8.095, 18.259], [4.07, 9.03, 18.923], [3.975, 2.467, 20.023], [1.48, 1.914, 16.808], [6.886, 10.107, 13.72], [10.084, 4.002, 13.91]]}, "structure_after_r2SCAN": {"cell_angstrom": [10.5, 10.5, 29.0], "elements": "O Si O Si O O Si Si O Si O Si O O O O Si O O O O Si Si O O O Si O O O O O Si O O O O Si O O O O Si O O Si Si Si O O O Si O O Si O O O O O O Si Si O O O O O Si Si Si Si O Hf O O Hf O O O Hf Hf O O O Hf O Hf O Hf O O Hf O O O O Hf O O O O O Hf Hf O O Hf Hf O O Hf Hf O Hf O O Hf O O O O O O O O Hf O Hf O Hf O O O O O O Hf O O O Hf Hf Hf O O O O O Ge Ge Ge O Ge O O O O Ge O O O O Ge O Ge O Ge", "tags": "001110000111110001010111100110010101011101101011111100110110000000000011112222222112121111212222121111112121222222222121111222211122121211112111111111111111111111111111", "positions_angstrom": [[10.264, 2.8, 5.312], [2.263, 7.018, 6.856], [2.014, 1.518, 12.07], [8.593, 0.307, 11.18], [2.242, 7.984, 13.072], [3.798, 2.827, 8.101], [10.419, 5.594, 7.351], [8.931, 3.667, 5.82], [3.517, 6.931, 5.853], [6.401, 0.399, 15.171], [4.385, 0.621, 9.911], [3.534, 3.76, 9.405], [7.7, 4.246, 11.434], [3.656, 6.181, 14.448], [2.628, 7.058, 8.436], [5.298, 7.05, 7.677], [6.586, 6.3, 8.269], [10.288, 7.506, 12.3], [7.691, 7.498, 8.334], [9.036, 6.194, 10.224], [1.378, 5.684, 6.673], [8.76, 7.952, 12.722], [3.987, 4.591, 14.668], [9.114, 2.748, 9.854], [3.902, 3.015, 10.792], [4.754, 1.205, 6.16], [3.985, 2.627, 6.496], [7.315, 0.415, 10.136], [10.076, 0.462, 10.468], [5.816, 10.239, 8.13], [1.142, 0.468, 5.942], [5.463, 4.173, 14.095], [9.658, 3.0, 8.382], [3.092, 8.711, 15.381], [2.437, 2.69, 5.948], [10.115, 5.436, 14.848], [10.167, 6.987, 8.128], [7.655, 5.781, 10.968], [4.162, 5.278, 9.562], [8.547, 9.453, 12.09], [7.506, 3.908, 5.034], [1.37, 9.056, 10.815], [5.834, 10.344, 9.758], [3.308, 9.922, 7.252], [10.179, 3.793, 12.211], [5.055, 7.336, 6.09], [0.318, 9.712, 9.77], [9.053, 7.377, 9.148], [6.522, 5.858, 9.824], [8.493, 1.675, 12.05], [9.485, 8.802, 9.66], [2.64, 5.932, 9.609], [1.452, 8.335, 6.348], [1.031, 9.946, 8.348], [1.305, 7.751, 11.793], [4.314, 0.55, 12.643], [5.306, 8.948, 5.866], [1.97, 6.534, 10.941], [7.614, 6.915, 12.128], [5.923, 6.235, 5.224], [10.247, 4.506, 8.534], [1.723, 9.815, 6.927], [6.281, 4.722, 5.795], [6.855, 5.044, 7.285], [4.933, 3.802, 5.867], [8.547, 2.899, 7.203], [9.44, 5.187, 6.13], [0.447, 2.175, 7.797], [0.943, 2.064, 6.227], [4.836, 10.209, 6.824], [3.463, 7.748, 14.096], [8.884, 3.129, 11.425], [7.044, 9.806, 16.121], [0.045, 9.19, 17.906], [0.094, 6.46, 23.584], [0.089, 8.901, 23.646], [8.843, 2.514, 23.223], [1.84, 6.509, 21.626], [3.589, 6.458, 23.583], [1.841, 1.261, 21.642], [1.84, 7.755, 23.215], [7.071, 4.363, 18.096], [7.983, 7.61, 17.552], [8.84, 9.234, 21.833], [0.52, 2.608, 14.426], [5.343, 2.513, 23.223], [3.566, 10.52, 19.934], [5.251, 1.465, 19.51], [3.534, 7.854, 20.026], [1.753, 6.726, 19.558], [5.337, 6.513, 21.625], [5.278, 5.56, 18.024], [0.093, 5.096, 22.108], [1.841, 3.979, 21.826], [7.092, 8.902, 23.648], [0.091, 3.658, 23.642], [7.084, 0.4, 20.004], [8.84, 7.757, 23.216], [2.959, 3.716, 13.695], [-0.127, 7.825, 19.421], [6.858, 1.932, 15.506], [7.11, 5.376, 19.904], [4.772, 0.512, 15.236], [8.655, 6.802, 19.468], [3.591, 10.348, 22.124], [8.797, 10.2, 18.246], [8.844, 6.509, 21.629], [0.104, 4.132, 18.334], [7.092, 10.349, 22.126], [5.342, 3.984, 21.828], [7.092, 1.216, 23.601], [1.841, 2.511, 23.224], [0.091, 10.348, 22.124], [8.845, 3.979, 21.824], [7.094, 5.096, 22.105], [0.094, 1.214, 23.6], [3.589, 8.9, 23.644], [8.989, 1.236, 19.553], [3.592, 1.214, 23.599], [3.056, 10.548, 17.555], [3.574, 5.359, 19.95], [1.93, 2.747, 17.582], [0.277, 10.536, 19.912], [5.342, 9.238, 21.836], [7.094, 3.658, 23.638], [5.342, 1.265, 21.642], [5.34, 7.756, 23.215], [3.797, 4.147, 16.179], [6.906, 9.42, 18.099], [5.54, 0.389, 17.989], [3.591, 5.095, 22.107], [1.84, 9.234, 21.833], [5.549, 3.099, 18.399], [8.842, 1.26, 21.643], [7.008, 8.013, 19.791], [7.089, 6.461, 23.579], [0.581, 0.581, 17.278], [1.833, 1.354, 19.283], [0.062, 5.374, 20.027], [1.786, 5.308, 18.097], [3.59, 3.657, 23.64], [8.983, 6.801, 15.926], [3.675, 4.168, 18.199], [5.289, 6.833, 19.556], [5.688, 9.19, 10.947], [-0.07, 7.981, 16.4], [2.197, 1.143, 15.148], [-0.472, 3.131, 16.634], [1.966, 8.402, 18.266], [5.453, 9.686, 12.632], [3.638, 1.377, 11.288], [2.083, 2.238, 13.647], [4.847, 8.277, 13.436], [6.88, 3.572, 14.914], [9.062, 5.43, 17.901], [7.292, 4.765, 16.116], [8.272, 2.903, 18.777], [8.248, 3.506, 13.869], [3.342, 10.368, 15.856], [0.232, 2.552, 19.587], [8.531, 7.832, 14.303], [2.024, 4.406, 9.387], [5.0, 8.374, 18.093], [3.53, 9.146, 18.716], [3.424, 2.567, 19.568], [0.848, 2.031, 16.317], [6.682, 10.446, 13.606], [9.899, 4.003, 13.964]]}, "run_times": ["melt and quench of 2 cells with the learned potential PET-MAD, 64 runs (168 atoms): 2,081 to 5,471 s each on 4 vCPUs (AMD EPYC, Intel Xeon).", "r²SCAN relaxation, 127 runs (168 atoms): 105 to 749 s each on 16 vCPUs (AMD EPYC, Intel Xeon).", "HSE06 single point, 4 runs (168 atoms): 431 to 1,491 s each on 16 vCPUs (AMD EPYC, Intel Xeon)."]}